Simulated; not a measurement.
{"formula": "K3LiRhO4", "space_group": "C2/c", "property": "electric field gradients and quadrupole couplings", "method": {"name": "r²SCAN", "program": "dft", "known_error": "In our tests on 74 crystals, none a known magnet or with a U, 83 quadrupole couplings lay typically 10% from the measured ones, but small ones can be far off, and in four salts with nearly degenerate d orbitals Fe's Mössbauer splittings were mostly 1.6 to 3 times too large."}, "notes": ["The gradients are for atoms at rest. Vzz is the tensor's principal value of largest size. A coupling is the size of eQVzz/h, for the isotope's tabulated quadrupole moment Q (Stone, IAEA, INDC(NDS)-0833, 2021). A site's number counts its element's sites in the structure's order.", "The gradients are those of the magnetic state, whose order, uneven filling of the orbitals or slight distortion can give a site a gradient or an asymmetry that the structure's symmetry forbids. Where it makes a site's atoms differ, the largest is given. An NQR line leaves out the hyperfine field of that order, which would split it.", "The remaining notes are on the crystal's structure and ground state.", "r²SCAN can choose the wrong magnetic order, or give one to a crystal that really has none."], "caution": "The crystal's structure or ground state is in some doubt; see the notes after the results.", "structure": {"cell": {"a": 10.67, "b": 9.595, "c": 5.847, "beta": 104.56}, "sites": [["K", "4e", 0, 0.0955, 0.25], ["K", "8f", 0.1551, 0.4106, 0.4771], ["Li", "4e", 0, 0.7696, 0.25], ["Rh", "4c", 0.25, 0.25, 0], ["O", "8f", 0.0892, 0.3234, 0.0304], ["O", "8f", 0.1573, 0.1381, 0.741]], "relaxed_in": "r²SCAN", "starting_structure": "a calculated one from the Open Quantum Materials Database"}, "values": {"sites": {"K1": {"Vzz_1e21_V_per_m2": -1.8, "asymmetry": 0.36, "isotope": "39K", "quadrupole_coupling_size_MHz": 2.63, "highest_NQR_line_MHz": 1.34}, "K2": {"Vzz_1e21_V_per_m2": 2.12, "asymmetry": 0.53, "isotope": "39K", "quadrupole_coupling_size_MHz": 3.09, "highest_NQR_line_MHz": 1.62}, "Li": {"Vzz_1e21_V_per_m2": -0.115, "asymmetry": 0.75, "Vzz_axis": "at 41° to its shortest bond (to O)", "isotope": "7Li", "quadrupole_coupling_size_MHz": 0.111, "highest_NQR_line_MHz": 0.061}, "Rh": {"Vzz_1e21_V_per_m2": 11.4, "asymmetry": 0.18}, "O1": {"Vzz_1e21_V_per_m2": -6.8, "asymmetry": 0.01, "isotope": "17O", "quadrupole_coupling_size_MHz": 4.21, "highest_NQR_line_MHz": 1.26}, "O2": {"Vzz_1e21_V_per_m2": -7.08, "asymmetry": 0.05, "isotope": "17O", "quadrupole_coupling_size_MHz": 4.38, "highest_NQR_line_MHz": 1.31}}}, "ground_state": {"method": "r²SCAN", "program": "dft", "energy_above_hull_meV_per_atom": 0, "magnetic_order": "antiferromagnetic"}, "notes_on_the_results": {"notes": ["The remaining notes are on the crystal's structure and ground state.", "Without a U, the gap in r²SCAN of a compound with moments on an open d shell can be several times too narrow.", "The ground state leaves out spin–orbit coupling, which is strong on Rh, and can change or remove the moments, and with them the order and any gap."]}, "run_times": {"this_property": ["r²SCAN single point with electric field gradients (36 atoms, 72 k-points, spin-polarised): 28 s on 16 vCPUs (AMD EPYC)."]}}